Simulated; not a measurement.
{"formula": "RbCdCl2F", "space_group": "P4/mmm", "property": "refractive index and optical absorption", "method": {"name": "r²SCAN+rVV10 by independent particles, moved to HSE06's gap, without excitons, local fields, phonons or spin–orbit coupling", "program": "dft", "known_error": "In our tests on 54 crystals with direct gaps over 1.2 eV, it missed the refractive index measured below the gap by 3% on average, while Abbe numbers were about a quarter too high, and absorption near the edge was often only half the measured."}, "notes": ["The onsets share the error of HSE06's gap. In our tests on 31 oxides and halides of Zn, Cd, Ga, In, Ge, Sn or Sb, HSE06's gap was nearly always narrower than the measured one, by 0.55 eV on average.", "The remaining notes are on the crystal's structure and ground state.", "The gap of a halide in r²SCAN+rVV10 is typically 25 to 35% too narrow, by our tests."], "structure": {"cell": {"a": 5.246, "c": 4.336}, "sites": [["Rb", "1a", 0, 0, 0], ["Cd", "1d", 0.5, 0.5, 0.5], ["Cl", "2e", 0, 0.5, 0.5], ["F", "1c", 0.5, 0.5, 0]], "relaxed_in": "r²SCAN+rVV10", "starting_structure": "a calculated one, made by putting other elements into a structure from the Materials Project or the Crystallography Open Database and relaxing it with the learned potential PET-OMat"}, "values": {"refractive_index_at_long_wavelengths": 1.69, "electronic_permittivity": 2.85, "refractive_index_at_589_nm": 1.71, "refractive_index_at_589_nm_by_polarisation": {"across c": 1.74, "along c": 1.65}, "birefringence_at_long_wavelengths": 0.077, "birefringence_at_589_nm": 0.085, "abbe_number": 42, "onset_of_direct_absorption_at_1_per_μm_eV": 4.92, "onset_above_band_gap_eV": 0.99, "onset_of_direct_absorption_at_10_per_μm_eV": 6.02, "direct_absorption_at_589_nm_per_μm": 0, "efficiency_of_an_ideal_solar_cell_0.5_μm_thick_by_direct_absorption_percent": 0.0}, "ground_state": {"method": "r²SCAN+rVV10", "program": "dft", "energy_above_hull_meV_per_atom": 33, "magnetic_order": "none"}, "notes_on_the_results": {"notes": ["Every transition is moved up by 0.87 eV, which makes the least direct gap 4.81 eV, as in HSE06. The band gap in HSE06 is 3.94 eV, and without phonons nothing is absorbed between the two.", "The transition across r²SCAN+rVV10's least direct gap, at Γ, is forbidden or nearly so: its Kane energy 2|p|²/m is under 0.01 eV. The first transition at that point whose mean Kane energy is 1 eV or more lies 0.08 eV higher.", "The polarisations' onsets lie close together: their spread, from where one reaches 1 per μm to where all do, is 0.08 eV.", "Up to 12 eV, the mean ε₂, smoothed by 0.1 eV, has peaks of 2.7 at 7.8 eV, 2.8 at 9.5 eV and 3.7 at 11.4 eV."]}, "run_times": {"this_property": ["HSE06 single point with band energies (5 atoms, 54 k-points, bands at 2 k-points): 7 s on 16 vCPUs (Intel Xeon).", "r²SCAN+rVV10 single point with independent-particle optics (5 atoms, 128 k-points, 48 bands, k·p interpolation between the k-points): 23 s on 4 vCPUs (Intel Xeon).", "r²SCAN+rVV10 single point with independent-particle optics (5 atoms, 128 k-points, 1 k-point for the optics, 12 empty bands): 10 s on 4 vCPUs (Intel Xeon).", "Together these used 4.1 vCPU-minutes."]}}